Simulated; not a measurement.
{"formula": "U3HfSb5", "space_group": "P6_3/mcm", "property": "orbital make-up of the electronic states", "method": {"name": "r²SCAN+rVV10, with Löwdin's projections of the states", "program": "our DFT code", "known_error": "In our tests on 61 crystals, our DFT code and VASP agreed within 0.05 eV on a centre and 1 point on a share nine times in ten, but another choice of orbitals often changes a share by 10 to 60% of itself, and typically moves a centre by 0.1 eV, or by 0.3 for an early metal's d and 0.7 for a metal's p."}, "notes": ["Our DFT code projects the states on free atoms' orbitals, made orthogonal by Löwdin's method, and our own script averages over energy, so counts and shares are approximate.", "A shell's centre is the mean energy of the middle 80% of its filled states, over all its element's atoms, and its marks are the means around their 10% and 90% points. Its count includes its share of the bonds, so a formally empty shell has one too.", "Energies are from the Fermi level, and states are counted down to −12 eV, or −17 for U 6d, Hf 5d, Sb 5s and Sb 5p. A shell may have gaps between its marks, so its centre is a mean and needn't be a level. Weight in a distant band can pull a mark far out, and the centre too.", "In reality the 5f states of U are much changed by spin–orbit coupling and by correlation, which are left out, so their figures are only a rough guide.", "Densities of states are of both spins, and are converged to about 5%, except beside narrow peaks and in dips. Those at the Fermi level are averaged over about 0.1 eV, so beside a steep edge they take in its tail.", "The rest of the states lies in shells that aren't named, such as most elements' outer s, or in no orbital, as between the atoms. Most metals' empty p shells aren't projected on, so their neighbours' counts and shares take in part of that weight.", "The d shell of U is wide enough to take in part of the neighbours' states, so its weight in the filled states and at the Fermi level can be too high.", "These states are calculated without spin–orbit coupling, which would split Hf 5d and Sb 5p.", "The remaining notes are on the crystal's structure and ground state.", "A partly filled 5f shell has several states in r²SCAN, and a calculation can end in one that is up to 0.1 eV per atom above the lowest, with another gap and another ranking of the magnetic orders. In our tests, r²SCAN's volumes for metals with moments on uranium ran from 4% too small to 7% too large.", "DFT can miss strong correlation in the 5f bands of uranium, so the real states at the Fermi level may be quite different.", "r²SCAN+rVV10 can give a metal moments that are too large, or that the real one lacks, and can choose the wrong order."], "caution": "The crystal's structure or ground state is in some doubt; see the notes after the results.", "structure": {"cell": {"a": 9.317, "c": 6.193}, "sites": [["U", "6g", 0.3871, 0, 0.25], ["Hf", "2b", 0, 0, 0], ["Sb", "4d", "1/3", "2/3", 0], ["Sb", "6g", 0.7331, 0, 0.25]], "relaxed_in": "r²SCAN+rVV10", "starting_structure": "a calculated one from the Materials Project"}, "values": {"filled_shells": {"U 6d": {"electrons_per_atom": 2.6, "centre_eV": null, "lower_mark_eV": null, "upper_mark_eV": -0.9}, "U 5f": {"electrons_per_atom": 3.1, "centre_eV": -0.85, "lower_mark_eV": -2.1, "upper_mark_eV": -0.3}, "Hf 5d": {"electrons_per_atom": 3.1, "centre_eV": -2.52, "lower_mark_eV": null, "upper_mark_eV": -0.5}, "Sb 5s": {"electrons_per_atom": 1.5, "centre_eV": -9.69, "lower_mark_eV": -10.9, "upper_mark_eV": -6.5}, "Sb 5p": {"electrons_per_atom": 3.3, "centre_eV": -3.03, "lower_mark_eV": -5.1, "upper_mark_eV": -1.2}}, "states_at_the_fermi_level_per_eV_per_atom": 0.59, "mean_states_per_eV_per_atom_in_ranges_from_the_fermi_level": {"−1.5 to 0 eV": 0.93, "−0.3 to 0 eV": 0.64, "0 to 0.3 eV": 0.45, "0 to 1.5 eV": 1.33}, "shares_at_the_fermi_level_percent": {"U 5f": 52, "Sb 5p": 21, "U 6d": 13, "Hf 5d": 10, "Sb 5s": 1, "the rest": 3}, "states_at_the_fermi_level_per_eV_per_atom_of_its_element": {"U 6d": 0.23, "U 5f": 0.91, "Hf 5d": 0.55, "Sb 5s": 0.013, "Sb 5p": 0.22}}, "ground_state": {"method": "r²SCAN+rVV10", "program": "our DFT code", "energy_above_hull_meV_per_atom": 0, "magnetic_order": "antiferromagnetic", "kind_of_order_is_decided_in_this_method": false}, "notes_on_the_results": {"notes": ["Part of U 6d lies far down, among the s bands, which pull its lower mark down to −9.5 eV, and can pull its centre too, which comes out at −3.57 eV, so neither is given as a value.", "Part of Hf 5d lies far down, among the s bands, which pull its lower mark down to −7.1 eV, so that isn't given as a value.", "Within 1.5 eV of the Fermi level the density of states, per eV and atom and averaged over about 0.1 eV, is highest (2.30) at +1.35 eV. Within 1.5 eV of the Fermi level it is lowest (0.38) at +0.25 eV.", "The remaining notes are on the crystal's structure and ground state.", "The ground state's moments on uranium are the spins alone, without the orbital moments that spin–orbit coupling brings. The real moments on uranium, and their order, may be quite different, and in many such metals they vanish.", "The magnetic order is undecided, since the lowest states are too close to rank with confidence.", "In its magnetic order, a distortion shifts atoms by up to 0.01 Å, which is averaged out in the structure that is given."]}, "run_times": {"this_property": ["Our DFT code, r²SCAN+rVV10 single point with density of states (36 atoms, 72 k-points, 308-point k-mesh for the density of states, spin-polarised): 47 min on 16 vCPUs (AMD EPYC)."]}}